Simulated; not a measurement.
{"formula": "CsDyS4", "space_group": "P4/nbm", "property": "point defect", "of": {"defect": "O on S's site"}, "method": {"name": "HSE06 supercell at one k-point, with the atoms held where r²SCAN+rVV10 left them after a search in PBEsol, and corrected for its size", "program": "VASP 6.6.1, with our DFT code for the band gap and the permittivities, and pydefect 0.10.1 for the correction"}, "notes": ["Charges from +2 to −2 were calculated, in a supercell of 48 atoms whose images lie 11.9 Å apart. There, at one mean-value k-point, away from Γ, VASP relaxed 15 defect structures with PBEsol, and then, with r²SCAN+rVV10, the best at each charge that the defect held. A relaxation stops, often at its first step in the second functional, once it is predicted to gain under 4 meV more in the first or 8 meV in the second, and that gain is counted. One that runs out of steps may have up to 50 meV left. The size correction (after Kumagai and Oba) uses a static permittivity of 7.0 to 10.0 by axis.", "An electron that might trap itself beside it wasn't sought. Only the nearest neighbours are listed, so longer bonds may be left out.", "The remaining notes are on the crystal's structure and ground state.", "Dy is calculated as trivalent, with its 4f electrons held in the core, so their moment and levels are left out. Its PAW file is pslibrary's, regenerated with an added f projector that was set by agreement with VASP.", "The gap in r²SCAN+rVV10 is typically 20 to 30% too narrow, by our tests."], "caution": "Some of these results are doubtful; see the notes after them.", "values": {"host_band_gap_eV": 1.99, "stable_charges": null, "transition_levels": [{"charges": "0/-2", "above_valence_band_eV": null, "below_conduction_band_eV": null}]}, "structure": {"origin_choice": 2, "cell": {"a": 5.931, "c": 8.568}, "sites": [["Cs", "2a", 0.25, 0.25, 0], ["Dy", "2b", 0.25, 0.25, 0.5], ["S", "8m", 0.1245, 0.8755, 0.3125]], "relaxed_in": "r²SCAN+rVV10", "starting_structure": "a calculated one from the Alexandria database"}, "ground_state": {"method": "r²SCAN+rVV10", "program": "our DFT code", "energy_above_hull_meV_per_atom": 2, "magnetic_order_without_4f_moments": "none"}, "notes_on_the_results": {"notes": ["VASP then ran HSE06 on two of the defect's structures and on the perfect cell, with the atoms held. Those are the states that were stable in r²SCAN or might become so, and the hybrid hasn't tested any other charge. The valence-band top is the perfect cell's highest level, moved by r²SCAN's step from its k-point to the true top, and the gap of 2.0 eV is HSE06's by our DFT code. The 4f electrons of Dy are held in the core, so any band edge, level or trapping that they would bring is left out.", "As the Fermi level rises through the gap, the defect's charge seems to go from 0 to −2. (0/−2) isn't settled: at a charge of −1, its hole might trap itself in so polar a crystal, and no distortion that would trap it was calculated. Whatever that state's energy, the charges 0 and −2 cross 1.01 eV above the valence-band top and 0.98 eV below the conduction-band bottom. The charge of 0 may not be stable at all, since the state at a charge of −1 may lie lower. No positive state was found to be stable in the gap.", "Counting from the valence-band top, the study from r²SCAN+rVV10's energies, in the same gap, has (0/−2) unsettled at 0.90 eV.", "At a charge of 0, it has 1 S at 1.70 Å, where S had 1 S at 2.11 Å, and lies 0.6 Å off the site. At a charge of −2, it has 2 Dy at 2.05 Å, where S had 1 S at 2.11 Å (of which 1 S is now 2.99 Å away), and lies 0.9 Å off the site."], "on_the_method": {"known_error": "This sort of defect wasn't checked systematically, but donors' levels deeper than 0.1 eV were 0.3 eV from measured ones on average, and anion vacancies' 0.5 eV."}}, "run_times": {"this_property": ["Our DFT code, r²SCAN single point, 2 runs (12 atoms): 5 s (36 k-points) and 10 s (150 k-points) on 4 vCPUs (AMD EPYC).", "Our DFT code, r²SCAN single point with band energies (12 atoms, 36 k-points, bands at 65 k-points): 7 s on 16 vCPUs (AMD EPYC).", "Our DFT code, r²SCAN single point with band energies, 2 runs (12 atoms): 7 s (36 k-points, bands at 17 k-points) and 8 s (64 k-points, bands at 4 k-points) on 4 vCPUs (AMD EPYC).", "Our DFT code, HSE06 single point with band energies (12 atoms, 64 k-points, bands at 1 k-point): 84 s on 16 vCPUs (AMD EPYC).", "Our DFT code, r²SCAN DFPT Γ-point phonons, permittivity and Born charges with their ground state (12 atoms, 64 k-points, 64-point k-mesh for the field's response in a reduced basis, 672-point k-mesh for the sum of the electric susceptibility): 3.4 min on 16 vCPUs (AMD EPYC).", "pydefect, finite-size charge corrections, 15 runs: 1 to 3 s each on 4 vCPUs (AMD EPYC), summing to 41 s.", "Its runs, timed or not, include those on the perfect crystal, and the semilocal search for the defect's structures."]}}